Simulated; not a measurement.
{"formula": "Pd5SbSe2", "space_group": "I4/mmm", "property": "orbital make-up of the electronic states", "method": {"name": "r²SCAN+rVV10, with Löwdin's projections of the states", "program": "our DFT code", "known_error": "In our tests on 61 crystals, our DFT code and VASP agreed within 0.05 eV on a centre and 1 point on a share nine times in ten, but another choice of orbitals often changes a share by 10 to 60% of itself, and typically moves a centre by 0.1 eV, or by 0.3 for an early metal's d and 0.7 for a metal's p."}, "notes": ["Our DFT code projects the states on free atoms' orbitals, made orthogonal by Löwdin's method, and our own script averages over energy, so counts and shares are approximate.", "A shell's centre is the mean energy of the middle 80% of its filled states, over all its element's atoms, and its marks are the means around their 10% and 90% points. Its count includes its share of the bonds, so a formally empty shell has one too.", "Energies are from the Fermi level, and states are counted down to −12 eV, or −17 for Sb 5s, Sb 5p and Se 4p. A shell may have gaps between its marks, so its centre is a mean and needn't be a level. Weight in a distant band can pull a mark far out, and the centre too.", "Densities of states are of both spins, and are converged to about 5%, except beside narrow peaks and in dips. Those at the Fermi level are averaged over about 0.1 eV, so beside a steep edge they take in its tail.", "The rest of the states lies in shells that aren't named, such as most elements' outer s, or in no orbital, as between the atoms. Most metals' empty p shells aren't projected on, so their neighbours' counts and shares take in part of that weight.", "These states are calculated without spin–orbit coupling, which would split Sb 5p and Se 4p."], "values": {"filled_shells": {"Pd 4d": {"electrons_per_atom": 9.2, "centre_eV": -3.29, "lower_mark_eV": -5.5, "upper_mark_eV": -1.5}, "Sb 5s": {"electrons_per_atom": 1.6, "centre_eV": -10.2, "lower_mark_eV": -11.7, "upper_mark_eV": -1.7}, "Sb 5p": {"electrons_per_atom": 3.1, "centre_eV": -5.11, "lower_mark_eV": -6.7, "upper_mark_eV": -1.3}, "Se 4p": {"electrons_per_atom": 4.3, "centre_eV": -3.81, "lower_mark_eV": -6.0, "upper_mark_eV": -0.8}}, "states_at_the_fermi_level_per_eV_per_atom": 0.55, "mean_states_per_eV_per_atom_in_ranges_from_the_fermi_level": {"−1.5 to 0 eV": 0.55, "−0.3 to 0 eV": 0.62, "0 to 0.3 eV": 0.5, "0 to 1.5 eV": 0.51}, "shares_at_the_fermi_level_percent": {"Pd 4d": 49, "Se 4p": 32, "Sb 5p": 10, "Sb 5s": 1, "the rest": 7}, "states_at_the_fermi_level_per_eV_per_atom_of_its_element": {"Pd 4d": 0.44, "Sb 5s": 0.049, "Sb 5p": 0.46, "Se 4p": 0.71}}, "structure": {"cell": {"a": 4.07, "c": 17.718}, "sites": [["Pd", "2a", 0, 0, 0], ["Pd", "8g", 0, 0.5, 0.1085], ["Sb", "2b", 0, 0, 0.5], ["Se", "4e", 0, 0, 0.1899]], "relaxed_in": "r²SCAN+rVV10", "starting_structure": "a calculated one from the Alexandria database"}, "ground_state": {"method": "r²SCAN+rVV10", "program": "our DFT code", "energy_above_hull_meV_per_atom": 69, "magnetic_order": "none"}, "notes_on_the_results": {"notes": ["Within 1.5 eV of the Fermi level the density of states, per eV and atom and averaged over about 0.1 eV, is highest (1.05) at the lower end of that range. Within 1.5 eV of the Fermi level it is lowest (0.16) at the upper end of that range."]}, "run_times": {"this_property": ["Our DFT code, r²SCAN+rVV10 single point with density of states (8 atoms, 9×9×9 k-mesh, 17×17×17 k-mesh for the density of states): 26 s on 16 vCPUs (AMD EPYC)."]}}